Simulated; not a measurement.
{"formula": "Ag2InGaS4", "space_group": "I-4", "property": "doping limits", "method": {"name": "r²SCAN supercells of the charged native defects, at one k-point, corrected for their size, and set against HSE06's band edges", "program": "VASP 6.6.1, with our DFT code for the band edges and the permittivity, and pydefect 0.10.1 for the correction", "known_error": "Where two crystals' limits differed by 0.75 eV or more, the one with the lower value had reached the higher measured carrier density in 26 of 26 p-type pairs, mostly against three oxides, and 36 of 47 n-type ones, and in wide gaps the limits can be too hopeful by 0.7 eV or more."}, "notes": ["The limits are from vacancies of Ag, In, Ga and S; interstitial Ag, In, Ga and S; the antisites S on Ag, S on Ga, S on In, Ag on S, Ga on S, Ga on Ag, In on S, In on Ag, Ag on Ga, Ag on In, Ga on In and In on Ga. Net charges are in brackets, with any spin. With its electrons paired, each is taken at its usual charges, or, if it has none, at growing charges of both signs, up to one that is too great for it, and beyond 4 only as far as its ions' full charges lead. Unpaired electrons are tried where one of those states has a level for them. A listed state needn't be the defect's stable one anywhere in the gap, and at a high charge may include carriers that the host traps beside it. The supercell has 48 atoms, and its images lie 10.7 Å apart. There, at one mean-value k-point, away from Γ, VASP relaxed 92 defect structures with PBEsol, and then, with r²SCAN, each defect's best at each charge that it held. A relaxation stops, often at its first step in the second functional, once it is predicted to gain under 4 meV more in the first or 8 meV in the second, and that gain is counted. One that runs out of steps may have up to 50 meV left. The size correction (after Kumagai and Oba) uses a static permittivity of 9.3 to 9.5 by axis.", "A limit is the Fermi level at which the first of these native defects costs nothing, and says nothing of whether a dopant dissolves or is shallow.", "The remaining notes are on the crystal's structure and ground state.", "r²SCAN puts Cu's and Ag's filled d levels too high, so such a compound's gap is typically 0.6 to 1.1 eV too narrow, and can close."], "values": {"host_band_gap_eV": 1.83, "p_type_limit_above_valence_band_eV": null, "n_type_limit_below_conduction_band_eV": 0.19, "growth_for_these_limits": "the best for each doping"}, "structure": {"cell": {"a": 5.823, "c": 10.873}, "sites": [["Ag", "2a", 0, 0, 0], ["Ag", "2c", 0, 0.5, 0.25], ["In", "2b", 0, 0, 0.5], ["Ga", "2d", 0, 0.5, 0.75], ["S", "8g", 0.2244, 0.2653, 0.6316]], "relaxed_in": "r²SCAN", "starting_structure": "a calculated one from the Materials Project"}, "ground_state": {"method": "r²SCAN", "program": "our DFT code", "energy_above_hull_meV_per_atom": 0, "magnetic_order": "none"}, "notes_on_the_results": {"notes": ["Aligned by the mean electrostatic potential, HSE06's valence-band top lies 0.48 eV below r²SCAN's, and its conduction-band bottom 0.20 eV above r²SCAN's, whose gap is 1.15 eV with the supercell's settings. The chemical potentials are bounded by the crystal's competing phases, calculated in our DFT code with r²SCAN at 0 K. Any lower form of its own formula is ignored.", "p-type limit: not settled, since the whole cell rearranged around one form of interstitial In (3+), which might pin first. The structures that did settle put it at 0.11 eV or more, counted from the valence-band top into the gap. With the Fermi level at that value, In on Ag (2+) costs nothing. This is with chemical potentials, counted from the elements at 0 K, of −0.17 eV for Ag, −2.06 eV for In, −2.29 eV for Ga and −0.04 eV for S, in equilibrium with solid AgGaS₂ from the Materials Project, solid AgInS₂ from the Materials Project, solid AgS₂ (structure by analogy) and solid Ag₂S from the Materials Project. The limit depends on how stable solid AgS₂ really is, for which only a predicted structure was used.", "In that growth, with the Fermi level at the valence-band top, the formation energies, in the order in which the donors would pin it, are −0.22 eV for In on Ag (2+), 0.11 eV for Ga on Ag (2+), 0.06 eV for interstitial Ag (+), 1.49 eV for interstitial Ga (3+), 1.09 eV for the S vacancy (2+), 1.72 eV for interstitial In (3+), 1.90 eV for Ag on S (3+), 1.65 eV for S on Ga (2+, spin 1/2), 2.76 eV for In on S (3+), 1.87 eV for interstitial In (2+, spin 1/2), 2.95 eV for S on Ga (3+), 2.14 eV for interstitial Ga (2+, spin 1/2), 3.37 eV for Ga on S (3+), 1.25 eV for In on Ag (+, spin 1/2), 1.25 eV for S on Ag (+), 3.00 eV for Ag on S (2+, spin 1/2), 1.63 eV for Ga on Ag (+, spin 1/2), 3.33 eV for In on S (2+, spin 1/2), 1.71 eV for S on Ga (+), 1.74 eV for Ag on S (+), 3.89 eV for Ga on S (2+, spin 1/2), 1.98 eV for S on In (+), 2.41 eV for interstitial In (+), 2.50 eV for interstitial Ga (+), 2.58 eV for the S vacancy (+, spin 1/2), 3.63 eV for In on S (+) and 4.07 eV for Ga on S (+). Where a defect costs more at a greater charge, by these energies it never takes that charge with the Fermi level in the gap. In on Ag (2+) has 4 S at 2.51 Å, where Ag had 4 S at 2.55 Å.", "n-type limit: 0.19 eV, counted from the conduction-band bottom into the gap. With the Fermi level there, the Ag vacancy (−) costs nothing. By HSE06's edges that is too near the edge to tell whether n-type doping is hindered. This is in the growth that favours n-type doping most, with chemical potentials, counted from the elements at 0 K, of 0.00 eV for Ag, −1.56 eV for In, −1.79 eV for Ga and −0.37 eV for S, in equilibrium with elemental Ag, solid AgGaS₂ from the Materials Project, solid AgInS₂ from the Materials Project and solid Ag₂S from the Materials Project.", "In that growth, with the Fermi level at the conduction-band bottom, the formation energies, in the order in which the acceptors would pin it, are −0.19 eV for the Ag vacancy (−), −0.14 eV for Ag on In (2−), 0.12 eV for Ag on Ga (2−), 1.00 eV for the In vacancy (3−), 1.13 eV for the Ga vacancy (3−), 0.38 eV for Ag on In (−, spin 1/2), 0.57 eV for Ag on Ga (−, spin 1/2), 1.29 eV for the In vacancy (2−, spin 1/2), 1.37 eV for the Ga vacancy (2−, spin 1/2), 2.18 eV for the S vacancy (2−), 2.19 eV for interstitial S (2−), 5.37 eV for Ga on S (3−), 1.86 eV for the S vacancy (−, spin 1/2), 2.37 eV for interstitial S (−, spin 1/2), 4.90 eV for Ga on S (2−, spin 1/2), 2.81 eV for Ag on S (−), 4.17 eV for In on S (−) and 4.18 eV for Ga on S (−). Where a defect costs more at a greater charge, by these energies it never takes that charge with the Fermi level in the gap. For In on S (3−) there is only a rough estimate from PBEsol, by which it would pin the Fermi level later. Around the Ag vacancy (−), its 4 nearest S (at first 2.57 Å away) move about 0.1 Å inwards.", "S on Ag (3+), S on Ag (2+), S on In (3+), S on In (2+), Ga on S (5+), Ga on S (4+), In on S (5+) and In on S (4+) are left out, since each doesn't hold that charge here, and takes electrons from the valence band or from distant atoms. Ag on S (3−), Ag on S (2−), Ga on In (2−), Ga on In (−), In on Ga (2−) and In on Ga (−) are left out, since each doesn't hold that charge here, and gives electrons to the conduction band or to distant atoms. Whether a defect holds a charge was tested only in PBEsol or r²SCAN, so a state that is left out might be held with the Fermi level between r²SCAN's band edge and HSE06's. The n-type limit lies beyond r²SCAN's own band edge, so such a state could pin the Fermi level sooner. A hole or an electron in a wide orbital that is made of a band's own states is taken to move with that band's edge from r²SCAN to HSE06. The formation energies above include that change, which is 0.96 eV for S on Ga (3+)."]}, "run_times": {"this_property": ["Our DFT code, r²SCAN single point (8 atoms, 4×4×4 k-mesh): 6 s on 4 vCPUs (AMD EPYC).", "Our DFT code, HSE06 single point (8 atoms, 75 k-points): 30 s on 16 vCPUs (AMD EPYC).", "Our DFT code, r²SCAN single point with band energies (8 atoms, 5×5×5 k-mesh, bands at 4 k-points): 7 s on 4 vCPUs (AMD EPYC).", "Our DFT code, r²SCAN DFPT Γ-point phonons, permittivity and Born charges with their ground state (8 atoms, 128 k-points, 9×9×9 k-mesh for the density and further k-points of its own for the field's response): 80 s on 16 vCPUs (AMD EPYC).", "pydefect, finite-size charge corrections, 138 runs: 2 to 4 s each on 4 vCPUs, summing to 6.2 min.", "Its runs, timed or not, include those on the perfect crystal, and any on an element, but not those behind its hull of competing phases."]}}